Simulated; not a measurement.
{"formula": "SrMg5Zn3", "space_group": "Cmcm", "property": "plasma frequency and Fermi velocity", "method": {"name": "r²SCAN", "program": "The DFT code and BoltzTraP2 26.3.1", "known_error": "In our tests on 28 metals, its plasma frequencies missed the measured ones by 13% in the median and were mostly too high, most of all in the magnets Fe and FeSn, at 1.7 and 2.6 times the measured."}, "notes": ["BoltzTraP2 interpolated the bands from 1605 irreducible k-points. The sums over the Fermi surface are at 300 K, without spin–orbit coupling. The plasma frequency is Drude's, unscreened. All electrons are taken to have one mean free path λ, which isn't calculated. Correlations that make electrons heavier are left out."], "values": {"plasma_frequency_eV": 4.26, "rms_fermi_velocity_1e5_m_per_s": 6.64, "resistivity_times_mean_free_path_1e-16_ohm_m2": 19.3, "lowest_plasma_frequency_eV": 3.6, "highest_plasma_frequency_eV": 5.11, "resistivity_times_mean_free_path_along_best_axis_1e-16_ohm_m2": 14.0, "resistivity_times_mean_free_path_along_worst_axis_1e-16_ohm_m2": 25.1}, "structure": {"cell": {"a": 4.509, "b": 13.91, "c": 13.404}, "sites": [["Sr", "4c", 0, 0.1583, 0.25], ["Mg", "4a", 0, 0, 0], ["Mg", "8f", 0, 0.2011, 0.5561], ["Mg", "8f", 0, 0.431, 0.1435], ["Zn", "4c", 0, 0.8729, 0.25], ["Zn", "8f", 0, 0.3918, 0.5559]], "relaxed_in": "r²SCAN", "starting_structure": "a calculated one from the Alexandria database"}, "ground_state": {"method": "r²SCAN", "program": "dft", "energy_above_hull_meV_per_atom": 64, "magnetic_order": "none"}, "notes_on_the_results": {"notes": ["The plasma frequency is 5.11 eV along a, 3.91 along c and 3.60 along b, with a root mean square of 4.26. On their own k-mesh, these sums have 0.37 states per eV and atom at the Fermi level.", "The resistivity times λ is 14.0 × 10⁻¹⁶ Ω m² along a, 22.6 along c and 25.1 along b, with a harmonic mean of 19.3."]}, "run_times": {"this_property": ["r²SCAN single point with band energies, 9 runs (18 atoms, 96 k-points): from 16 s (bands at 246 k-points) to 1.9 min (bands at 648 k-points) on 16 vCPUs, summing to 6.6 min.", "BoltzTraP2, band interpolation and Boltzmann transport, 5 runs (18 atoms, 11 bands): from 4 s (40 irreducible k-points) to 24 s (1,605 irreducible k-points) on 4 vCPUs (AMD EPYC), summing to 47 s.", "Together these used 1.8 vCPU-hours."]}}